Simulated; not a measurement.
{"formula": "Zr7As2P2", "space_group": "Imm2", "property": "optical response and colour of a metal", "method": {"name": "r²SCAN", "program": "dft", "known_error": "In our tests on 21 metals, its reflectance near 633 nm missed the measured one by 4 percentage points in the median, but by 19 to 28 in copper, TiN and AuAl₂, and in an earlier test by 38 in VN."}, "notes": ["The spectrum is that of independent particles, without local fields or spin–orbit coupling. The free electrons' damping isn't calculated, but taken as 0.1 eV. The transitions between bands are smeared by 0.1 eV, and their lifetimes, which would smooth peaks and dips, are left out.", "A reflectance is a flat surface's at normal incidence, and the colour is that of its mirror reflection in daylight. They and ε are means over polarisations. The film is free-standing and has that mean ε, and the sunlight is AM1.5G. The sphere is far smaller than the wavelength, and a value for a range is a mean over photon energy.", "The lowest plasmon is taken as the first energy at which ε₁ rises through zero with an ε₂ under 2, or under 5 if that zero is sharp. The strongest peak of energy loss can lie far higher. Over 8 eV ε₁ often grazes zero, so the plasmon can be many eV wide, and another zero could have counted. Its energy hasn't been tested against measurement."], "values": {"unscreened_plasma_energy_of_free_electrons_eV": 2.4, "least_unscreened_plasma_energy_over_polarisations_eV": 1.7, "polarisation_of_plasmon_and_onset": "along a", "lowest_plasmon_eV": 18.25, "interband_onset_eV": null, "reflectance_percent": {"450 nm": 44, "550 nm": 45, "633 nm": 50, "650 nm": 52}, "permittivity_at_633_nm": {"ε1": 0.69, "ε2": 17}, "interband_ε2": {"0.5 eV": 63, "0.75 eV": 46, "1 eV": 30, "1.25 eV": 25, "1.5 eV": 24, "2 eV": 16, "3 eV": 14, "5 eV": 9.0}, "colour_CIELAB": {"L*": 73, "a*": 3, "b*": 2, "C*": 4}, "sunlight_absorbed_by_an_opaque_piece_percent": 48, "daylight_through_a_10_nm_film_percent": 30, "width_of_hyperbolic_range_eV": 0.0, "absorption_of_a_small_sphere_in_water_um2_per_um3": {"400 to 700 nm": 14, "700 to 1350 nm": 5.3}, "mean_interband_ε2_from_800_to_2500_nm": 36}, "structure": {"cell": {"a": 3.66, "b": 14.045, "c": 8.356}, "sites": [["Zr", "2a", 0, 0, 0], ["Zr", "4d", 0, 0.117, 0.4068], ["Zr", "4d", 0, 0.3218, 0.6165], ["Zr", "4d", 0, 0.3524, 0.2349], ["As", "2a", 0, 0, 0.6699], ["As", "2b", 0, 0.5, 0.7536], ["P", "4d", 0, 0.2454, 0.9198]], "relaxed_in": "r²SCAN", "starting_structure": "a calculated one from the Alexandria database"}, "ground_state": {"method": "r²SCAN", "program": "dft", "energy_above_hull_meV_per_atom": 19, "magnetic_order": "none"}, "notes_on_the_results": {"notes": ["The free electrons' plasma energy is 2.40 eV (2.9 along a, 1.7 along b and 2.4 along c). The plasmon is given for light polarised along a, where the crystal conducts best. That polarisation's ε₁ first rises through zero at 0.78 eV, but with an ε₂ of 36 that is too damped to count as a plasmon. The lowest zero that is sharp, or has little loss, is the plasmon at 18.25 eV.", "For light polarised along a, the ε₂ of the transitions between bands is already over 1 at 0.3 eV, the lowest energy that is looked at, so no onset is given. A clear window, in which it stays under 1 just above the plasmon, is looked for only where the plasmon lies under 5 eV.", "At 633 nm, by axis, ε is 0.37 + 17i along a, 2.7 + 15i along b and −0.96 + 19i along c. Depending on the polarisation, it reflects 51% along a, 46% along b and 54% along c, a contrast of 8 points.", "The absorption of a small sphere of it in water has no strong, clear peak between 0.5 and 5 eV, but rises to 50 μm² per μm³ by 5 eV. The sphere's plasmon needs ε₁ near −3.5 and a small ε₂.", "From 5.40 eV to 6.23 eV, ε₁ is negative for one polarisation and positive for another, and that is the widest of several such stretches. But to count as hyperbolic it has to be larger in size than ε₂ in both, and no such range is 0.05 eV wide. Within that stretch it comes nearest at 5.92 eV, where ε is −0.61 + 8.1i along a, −0.72 + 8.8i along b and 1.2 + 8.6i along c."]}, "run_times": {"this_property": ["r²SCAN single point with independent-particle optics (11 atoms, 288 k-points, 144-point k-mesh for the optics, 161 bands, k·p interpolation between the k-points): 2.1 min on 4 vCPUs (AMD EPYC)."]}}